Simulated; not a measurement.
{"formula": "PbBeSiO4", "space_group": "Cm", "property": "Bader charges", "method": {"name": "r²SCAN, with Bader's analysis of the density", "program": "our DFT code", "known_error": "In our tests on over 100 crystals, our DFT code's and VASP's mean charges of an element differed by 0.01 e in the median, and by about 0.3 e at most, in perchlorates, where our DFT code's match a calculation with all the electrons."}, "notes": ["A Bader charge is not an oxidation state: in a salt it's usually smaller, and in an alloy it also counts how the atoms share the space.", "Our own script averages the atoms' charges, and gives any maximum of the density on a bond between two like atoms of a non-metal or metalloid to those atoms.", "The values leave out spin–orbit coupling.", "The remaining notes are on the crystal's structure and ground state.", "The gap in r²SCAN is typically 20 to 30% too narrow, by our tests.", "With spin–orbit coupling a gap in r²SCAN is usually too narrow, so it needn't be nearer the real one than the gap without."], "caution": "The crystal's structure or ground state is in some doubt; see the notes after the results.", "structure": {"cell": {"a": 8.51, "b": 5.195, "c": 4.833, "beta": 123.51}, "sites": [["Pb", "2a", 0, 0, 0], ["Be", "2a", 0.2539, 0, 0.73], ["Si", "2a", 0.501, 0, 0.4768], ["O", "2a", 0.3035, 0, 0.1064], ["O", "2a", 0.4515, 0, 0.7567], ["O", "4b", 0.1215, 0.2442, 0.5128]], "relaxed_in": "r²SCAN", "starting_structure": "a calculated one, made by putting other elements into a structure from the Materials Project or the Crystallography Open Database and relaxing it with the learned potential PET-OMat"}, "values": {"mean_charges_e": {"Pb": 1.46, "Be": 1.77, "Si": 3.32, "O": -1.64}, "mean_basin_volumes_Å3": {"Pb": 22.3, "Be": 1.3, "Si": 2.8, "O": 15.5}}, "ground_state": {"method": "r²SCAN", "program": "our DFT code", "energy_above_hull_meV_per_atom": 15, "magnetic_order": "none"}, "notes_on_the_results": {"notes": ["The remaining notes are on the crystal's structure and ground state.", "The crystal lies 15 meV per atom above another structure of this formula, one from our own calculations in space group Cc."]}, "run_times": {"this_property": ["Our DFT code, r²SCAN single point with Bader charges (7 atoms, 480 k-points): 18 s on 4 vCPUs (Intel Xeon)."]}}